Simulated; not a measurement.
{"formula": "Y2NiRh4P3", "space_group": "P-4m2", "property": "electric field gradients and quadrupole couplings", "method": {"name": "r²SCAN", "program": "our DFT code", "known_error": "In our tests on 74 crystals, none a known magnet or with a U, 83 quadrupole couplings lay typically 10% from the measured ones, but small ones can be far off, and in four salts with nearly degenerate d orbitals Fe's Mössbauer splittings were mostly 1.6 to 3 times too large."}, "notes": ["The gradients are for atoms at rest. Vzz is the tensor's principal value of largest size. A coupling is the size of eQVzz/h, for the isotope's tabulated quadrupole moment Q (Stone, IAEA, INDC(NDS)-0833, 2021). A site's number counts its element's sites in the structure's order.", "The gradient at Ni is less sure than the known error says. In our repeats of gradients over 0.3 × 10²¹ V/m² that passed our other checks, our DFT code's and VASP's sizes differed by over a quarter at 17 of 48 sites of Ni and 12 of 44 of Ir, against 4% of all others.", "The gradients are those of the magnetic state, whose order, uneven filling of the orbitals or slight distortion can give a site a gradient or an asymmetry that the structure's symmetry forbids. Where it makes a site's atoms differ, the largest is given. An NQR line leaves out the hyperfine field of that order, which would split it.", "The remaining notes are on the crystal's structure and ground state.", "r²SCAN can give a metal moments that are too large, or that the real one lacks, and can choose the wrong order."], "caution": "Some of these results are doubtful; see the notes after them.", "values": {"sites": {"Y": {"Vzz_1e21_V_per_m2": -1.92, "asymmetry": 0.13}, "Ni": {"Vzz_1e21_V_per_m2": 0.17, "asymmetry": 0.0, "Vzz_axis": "along c", "isotope": "61Ni", "quadrupole_coupling_size_MHz": 0.669, "highest_NQR_line_MHz": 0.334}, "Rh1": {"Vzz_1e21_V_per_m2": -3.78, "asymmetry": 0.0}, "Rh2": {"Vzz_1e21_V_per_m2": -1.92, "asymmetry": 0.0}, "Rh3": {"Vzz_1e21_V_per_m2": 7.56, "asymmetry": 0.6}, "P1": {"Vzz_1e21_V_per_m2": 0.56, "asymmetry": 0.0}, "P2": {"Vzz_1e21_V_per_m2": -3.17, "asymmetry": 0.28}}}, "structure": {"cell": {"a": 4.03, "c": 9.691}, "sites": [["Y", "2g", 0, 0.5, 0.2423], ["Ni", "1a", 0, 0, 0], ["Rh", "1c", 0.5, 0.5, 0.5], ["Rh", "1d", 0, 0, 0.5], ["Rh", "2g", 0, 0.5, 0.8714], ["P", "1b", 0.5, 0.5, 0], ["P", "2g", 0, 0.5, 0.6384]], "relaxed_in": "r²SCAN", "starting_structure": "a calculated one from the Alexandria database"}, "ground_state": {"method": "r²SCAN", "program": "our DFT code", "energy_above_hull_meV_per_atom": 63, "magnetic_order": "ferromagnetic", "kind_of_order_is_decided_in_this_method": false}, "notes_on_the_results": {"notes": ["At Ni, a coarser mesh of k-points changes the gradient by 14%.", "By Löwdin's projections, Ni's d orbitals hold 8.83 electrons, and dxy + dx²−y² − (dxz + dyz)/2 − dz² is +0.02, with z along the axis of Vzz. These counts move charge from anions to cations, so they compare only between sites with like neighbours, and to about 0.03 electron. A positive imbalance makes Vzz more positive, but uneven p orbitals, which aren't counted, often outweigh it.", "At Y, Rh1, Rh2, Rh3, P1 and P2, a coarser mesh of k-points may change the gradient by up to a quarter, or by 0.04 × 10²¹ V/m² where it is small.", "The remaining notes are on the crystal's structure and ground state.", "The magnetic order is undecided, since the lowest states are too close to rank with confidence."]}, "run_times": {"this_property": ["Our DFT code, r²SCAN single point with electric field gradients, 2 runs (10 atoms, spin-polarised): 79 s (1,210 k-points) and 1.9 min (2,400 k-points) on 16 vCPUs.", "Our DFT code, r²SCAN single point (10 atoms, 864 k-points, spin-polarised): 48 s on 16 vCPUs (AMD EPYC).", "Together these used 65 vCPU-minutes."]}}